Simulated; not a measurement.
{"series": "Ions by the loss of I from InHₙI, in the gas", "what_changes": "the number of H ligands, n", "about": "These values are gathered from the members' own records, and the series may have further members that aren't given here. A pair of members is compared in the methods that have both. The methods disagree on it if two put it in opposite orders, each by more than any stated margin, and it's otherwise too close to tell if one is within that margin. Signs are counted likewise. A percentage is null where the mean size is within the margin. Agreement between methods doesn't show that they're right.", "quantities": [{"quantity": "the threshold at 0 K of dissociative attachment, with the electron on what is lost, in eV", "methods_and_checks": ["A threshold is the least energy that an electron has to bring for the parts at rest, with no barrier or resonance calculated, and a negative one means that the step gives out energy. Single points in PySCF, in a triple-zeta basis with diffuse functions (quadruple zeta for CCSD(T)), on ωB97X-D3(BJ) structures, with a shared spin–orbit shift and, unless the value is vertical, zero-point energy. A member may never have been made. Each ion has the lowest form that any start reached. Other isomers weren't searched for, and may lie lower. Thresholds of attachment aren't checked against measurements."], "members": [{"member": "e⁻ + InI → In + I⁻", "ωB97M-V": 0.19, "PBE0-D3(BJ)": 0.27, "r²SCAN-D4": 0.26, "B2GP-PLYP-D3(BJ)": 0.4, "CCSD(T)": 0.2}, {"member": "e⁻ + InHI → InH + I⁻", "ωB97M-V": -1.39, "PBE0-D3(BJ)": -1.23, "r²SCAN-D4": -1.16, "B2GP-PLYP-D3(BJ)": -1.26, "CCSD(T)": -1.44}, {"member": "e⁻ + InH2I → InH2 + I⁻", "ωB97M-V": 0.08, "PBE0-D3(BJ)": 0.09, "r²SCAN-D4": 0.03, "B2GP-PLYP-D3(BJ)": 0.19, "CCSD(T)": 0.09}], "agreement": {"margin": 0.05, "all methods": {"on_each_member's_sign": {"agree": 2, "disagree": 0, "too_close_to_tell": 1}, "on_each_pair's_order": {"agree": 3, "disagree": 0}}, "PBE0-D3(BJ) against ωB97M-V": {"on_each_member's_sign": {"agree": 3, "disagree": 0}, "on_each_pair's_order": {"agree": 3, "disagree": 0}, "mean_difference": 0.0833, "mean_absolute_difference_as_percent_of_the_mean_size": 15.1, "mean_absolute_difference_in_changes_between_members_as_percent_of_their_mean_size": 9.5}, "r²SCAN-D4 against ωB97M-V": {"on_each_member's_sign": {"agree": 2, "disagree": 0, "too_close_to_tell": 1}, "on_each_pair's_order": {"agree": 3, "disagree": 0}, "mean_difference": 0.0833, "mean_absolute_difference_as_percent_of_the_mean_size": 21.1, "mean_absolute_difference_in_changes_between_members_as_percent_of_their_mean_size": 17.7}, "B2GP-PLYP-D3(BJ) against ωB97M-V": {"on_each_member's_sign": {"agree": 3, "disagree": 0}, "on_each_pair's_order": {"agree": 3, "disagree": 0}, "mean_difference": 0.15, "mean_absolute_difference_as_percent_of_the_mean_size": 27.1, "mean_absolute_difference_in_changes_between_members_as_percent_of_their_mean_size": 6.3}, "CCSD(T) against ωB97M-V": {"on_each_member's_sign": {"agree": 3, "disagree": 0}, "on_each_pair's_order": {"agree": 3, "disagree": 0}, "mean_difference": -0.01, "mean_absolute_difference_as_percent_of_the_mean_size": 4.2, "mean_absolute_difference_in_changes_between_members_as_percent_of_their_mean_size": 3.8}}}, {"quantity": "the threshold at 0 K of dissociative ionisation, in eV", "methods_and_checks": ["A threshold is the least energy that an electron has to bring for the parts at rest, with no barrier or resonance calculated, and a negative one means that the step gives out energy. Single points in PySCF, in a triple-zeta basis with diffuse functions (quadruple zeta for CCSD(T)), on ωB97X-D3(BJ) structures, with a shared spin–orbit shift and, unless the value is vertical, zero-point energy. A member may never have been made. Each ion has the lowest form that any start reached. Other isomers weren't searched for, and may lie lower. The check that follows covers only the members that are marked as within it. On 16 measured thresholds of dissociative ionisation (of halomethanes, three hydrides and three carbonyls), ωB97M-V is off by a mean of 0.25 eV (2.1%), which passes the limit of 3% that was set beforehand, as do its trends."], "members": [{"member": "e⁻ + InI → In⁺ + I + 2 e⁻", "ωB97M-V": 8.88, "PBE0-D3(BJ)": 9.06, "r²SCAN-D4": 9.17, "B2GP-PLYP-D3(BJ)": 9.05, "CCSD(T)": 8.89}, {"member": "e⁻ + InHI → InH⁺ + I + 2 e⁻", "ωB97M-V": 9.56, "PBE0-D3(BJ)": 9.66, "r²SCAN-D4": 9.73, "B2GP-PLYP-D3(BJ)": 9.6, "CCSD(T)": 9.54}, {"member": "e⁻ + InH2I → InH2⁺ + I + 2 e⁻", "ωB97M-V": 9.66, "PBE0-D3(BJ)": 9.77, "r²SCAN-D4": 9.83, "B2GP-PLYP-D3(BJ)": 9.75, "CCSD(T)": 9.71}], "agreement": {"margin": 0.05, "all methods": {"on_each_member's_sign": {"agree": 3, "disagree": 0}, "on_each_pair's_order": {"agree": 3, "disagree": 0}}, "PBE0-D3(BJ) against ωB97M-V": {"on_each_member's_sign": {"agree": 3, "disagree": 0}, "on_each_pair's_order": {"agree": 3, "disagree": 0}, "mean_difference": 0.13, "mean_absolute_difference_as_percent_of_the_mean_size": 1.4, "mean_absolute_difference_in_changes_between_members_as_percent_of_their_mean_size": 10.3}, "r²SCAN-D4 against ωB97M-V": {"on_each_member's_sign": {"agree": 3, "disagree": 0}, "on_each_pair's_order": {"agree": 3, "disagree": 0}, "mean_difference": 0.21, "mean_absolute_difference_as_percent_of_the_mean_size": 2.2, "mean_absolute_difference_in_changes_between_members_as_percent_of_their_mean_size": 15.4}, "B2GP-PLYP-D3(BJ) against ωB97M-V": {"on_each_member's_sign": {"agree": 3, "disagree": 0}, "on_each_pair's_order": {"agree": 3, "disagree": 0}, "mean_difference": 0.1, "mean_absolute_difference_as_percent_of_the_mean_size": 1.1, "mean_absolute_difference_in_changes_between_members_as_percent_of_their_mean_size": 16.7}, "CCSD(T) against ωB97M-V": {"on_each_member's_sign": {"agree": 3, "disagree": 0}, "on_each_pair's_order": {"agree": 3, "disagree": 0}, "mean_difference": 0.0133, "mean_absolute_difference_as_percent_of_the_mean_size": 0.3, "mean_absolute_difference_in_changes_between_members_as_percent_of_their_mean_size": 9.0}}}, {"quantity": "the threshold at 0 K of dissociative attachment, with the electron on what remains, in eV", "methods_and_checks": ["A threshold is the least energy that an electron has to bring for the parts at rest, with no barrier or resonance calculated, and a negative one means that the step gives out energy. Single points in PySCF, in a triple-zeta basis with diffuse functions (quadruple zeta for CCSD(T)), on ωB97X-D3(BJ) structures, with a shared spin–orbit shift and, unless the value is vertical, zero-point energy. A member may never have been made. Each ion has the lowest form that any start reached. Other isomers weren't searched for, and may lie lower. Thresholds of attachment aren't checked against measurements."], "members": [{"member": "e⁻ + InI → In⁻ + I", "note": "One determinant may give only part of the spin–orbit lowering of the free In⁻, so thresholds that produce it may be too high.", "ωB97M-V": 2.87, "PBE0-D3(BJ)": 2.87, "r²SCAN-D4": 2.81, "B2GP-PLYP-D3(BJ)": 3.08, "CCSD(T)": 2.84}, {"member": "e⁻ + InHI → InH⁻ + I", "ωB97M-V": 1.28, "PBE0-D3(BJ)": 1.37, "r²SCAN-D4": 1.39, "B2GP-PLYP-D3(BJ)": 1.41, "CCSD(T)": 1.21}, {"member": "e⁻ + InH2I → InH2⁻ + I", "ωB97M-V": 1.64, "PBE0-D3(BJ)": 1.75, "r²SCAN-D4": 1.72, "B2GP-PLYP-D3(BJ)": 1.78, "CCSD(T)": 1.62}], "agreement": {"margin": 0.05, "all methods": {"on_each_member's_sign": {"agree": 3, "disagree": 0}, "on_each_pair's_order": {"agree": 3, "disagree": 0}}, "PBE0-D3(BJ) against ωB97M-V": {"on_each_member's_sign": {"agree": 3, "disagree": 0}, "on_each_pair's_order": {"agree": 3, "disagree": 0}, "mean_difference": 0.0667, "mean_absolute_difference_as_percent_of_the_mean_size": 3.5, "mean_absolute_difference_in_changes_between_members_as_percent_of_their_mean_size": 6.9}, "r²SCAN-D4 against ωB97M-V": {"on_each_member's_sign": {"agree": 3, "disagree": 0}, "on_each_pair's_order": {"agree": 3, "disagree": 0}, "mean_difference": 0.0433, "mean_absolute_difference_as_percent_of_the_mean_size": 4.3, "mean_absolute_difference_in_changes_between_members_as_percent_of_their_mean_size": 10.7}, "B2GP-PLYP-D3(BJ) against ωB97M-V": {"on_each_member's_sign": {"agree": 3, "disagree": 0}, "on_each_pair's_order": {"agree": 3, "disagree": 0}, "mean_difference": 0.16, "mean_absolute_difference_as_percent_of_the_mean_size": 8.3, "mean_absolute_difference_in_changes_between_members_as_percent_of_their_mean_size": 5.0}, "CCSD(T) against ωB97M-V": {"on_each_member's_sign": {"agree": 3, "disagree": 0}, "on_each_pair's_order": {"agree": 3, "disagree": 0}, "mean_difference": -0.04, "mean_absolute_difference_as_percent_of_the_mean_size": 2.1, "mean_absolute_difference_in_changes_between_members_as_percent_of_their_mean_size": 3.1}}}]}